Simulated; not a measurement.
{"formula": "ZnIn2Se4", "space_group": "I-42m", "property": "piezoelectric response", "method": {"name": "r²SCAN+rVV10, from the Berry phases and stresses of strained cells, the Born charges and the vibrations at Γ, at 0 K, with the response to a field in r²SCAN", "program": "dft", "known_error": "In our tests of r²SCAN on three crystals like wurtzite, d₃₃ was 2 to 20% from the measured one, and a soft crystal's coefficients, or those whose electrons' and atoms' parts largely cancel, can be much further off."}, "notes": ["The coefficients are the independent ones of one domain, in Voigt's notation, with x along a and y in the plane of a and b. e is for a held strain, and d for a free crystal. Both change sign in the inverted crystal.", "The remaining notes are on the crystal's structure and ground state.", "The gap in r²SCAN+rVV10 is typically 20 to 30% too narrow, by our tests."], "values": {"largest_longitudinal_e_C_per_m2": 0.26, "largest_longitudinal_d_pC_per_N": 4.5, "largest_shear_d_pC_per_N": 8.0, "size_of_hydrostatic_d_pC_per_N": 0.0, "largest_longitudinal_g_mV_m_per_N": 47.8, "largest_thickness_coupling_k2_percent": 1.0, "largest_shear_thickness_coupling_k2_percent": 1.9, "largest_clamped_film_e31f_C_per_m2": 0.23, "largest_harvesting_figure_GPa": 0.59, "e_C_per_m2": {"e14": -0.23, "e36": -0.23}, "d_pC_per_N": {"d14": -8.0, "d36": -7.3}, "elastic_constants_GPa": {"C11": 54.5, "C12": 32.6, "C13": 31.0, "C33": 54.6, "C44": 28.8, "C66": 31.4}}, "structure": {"cell": {"a": 5.763, "c": 11.343}, "sites": [["Zn", "2a", 0, 0, 0], ["In", "4d", 0, 0.5, 0.25], ["Se", "8i", 0.238, 0.238, 0.3918]], "relaxed_in": "r²SCAN+rVV10", "starting_structure": "a calculated one from the Alexandria database"}, "ground_state": {"method": "r²SCAN+rVV10", "program": "dft", "energy_above_hull_meV_per_atom": 0, "magnetic_order": "none"}, "notes_on_the_results": {"notes": ["The longitudinal e is largest in size along (x, y, z) = (0.58, 0.58, 0.58), at −0.26 C/m². Of that, +0.62 comes from the electrons with the atoms held, and −0.88 from the atoms' shifts, to which the vibration at 199 cm⁻¹ (61% Se and 35% In, by kinetic energy) gives −0.53.", "A plate's most nearly longitudinal thickness vibration has a coupling k² of up to 1.0%, with the plate's normal along (x, y, z) = (0.57, 0.57, 0.59). Along it, the static permittivity with the cell held is 10.3, and the stiffness against stretching is 79 GPa. A shear thickness vibration's k² is up to 1.9%, with the normal along the lattice's [110]. Its motion is along (x, y, z) = (0.00, 0.00, 1.00), with an e of 0.23 C/m² in size and a stiffness at zero field of 28.8 GPa. The static permittivity along that normal is 10.5.", "In a film that its substrate holds in the plane, the transverse coefficient e₃₁,f, which is the charge on its faces for a stretch in the plane, is up to 0.23 C/m² in size, with the film's normal along c. With that normal, e₃₁,f is −0.23 C/m² for a stretch along (x, y, z) = (0.71, 0.71, 0.00), against +0.23 for one across that. Of the −0.23, +0.47 comes from the electrons with the atoms held, and −0.70 from the atoms' shifts, to which the vibration at 216 cm⁻¹ (61% In and 37% Se, by kinetic energy) gives −0.42. The harvesting figure e₃₁,f²/ε is up to 0.59 GPa, with the normal along c, where the film's relative permittivity is 10.0.", "In size, the largest longitudinal d is 4.5 pC/N, along (x, y, z) = (0.58, 0.58, 0.58). The largest voltage coefficient g of a plate with electrodes on its faces, which is d over the free crystal's permittivity, both along its normal, is 47.8 mV m/N, along (x, y, z) = (0.57, 0.57, 0.58). The largest shear coefficient of any cut is 8.0 pC/N in size, with the field along a, and the shear in the plane normal to the field. The crystal isn't polar, so an equal pressure on all sides gives no polarisation."]}, "run_times": {"this_property": ["r²SCAN+rVV10 finite-difference Γ-point phonons with their ground state (7 atoms, 147 k-points): 71 s on 16 vCPUs (Intel Xeon).", "r²SCAN DFPT permittivity and Born charges with their ground state (7 atoms, 147 k-points, further k-points of its own for the field's response): 48 s on 16 vCPUs (Intel Xeon).", "r²SCAN+rVV10 single point with Berry-phase polarisation, 5 runs (7 atoms, 6×6×6 k-mesh): 21 to 40 s each on 4 vCPUs (Intel Xeon), summing to 2.7 min.", "Together these used 42 vCPU-minutes."]}}